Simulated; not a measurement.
{"formula": "CsRbGa2Br8", "space_group": "R-3", "property": "Bader charges", "method": {"name": "r²SCAN+rVV10, with Bader's analysis of the density", "program": "our DFT code", "known_error": "In our tests on over 100 crystals, our DFT code's and VASP's mean charges of an element differed by 0.01 e in the median, and by about 0.3 e at most, in perchlorates, where our DFT code's match a calculation with all the electrons."}, "notes": ["A Bader charge is not an oxidation state: in a salt it's usually smaller, and in an alloy it also counts how the atoms share the space.", "Our own script averages the atoms' charges, and gives any maximum of the density on a bond between two like atoms of a non-metal or metalloid to those atoms.", "The remaining notes are on the crystal's structure and ground state.", "The gap of a halide in r²SCAN+rVV10 is typically 25 to 35% too narrow, by our tests."], "values": {"mean_charges_e": {"Cs": 0.87, "Rb": 0.87, "Ga": 1.41, "Br": -0.57}, "mean_basin_volumes_Å3": {"Cs": 39.5, "Rb": 30.6, "Ga": 12.6, "Br": 42.0}}, "structure": {"cell": {"a": 7.118, "c": 29.644}, "sites": [["Cs", "3a", 0, 0, 0], ["Rb", "3b", 0, 0, 0.5], ["Ga", "6c", 0, 0, 0.2582], ["Br", "6c", 0, 0, 0.3369], ["Br", "18f", -0.0047, 0.3994, 0.4355]], "relaxed_in": "r²SCAN+rVV10", "starting_structure": "a calculated one from the Alexandria database"}, "ground_state": {"method": "r²SCAN+rVV10", "program": "our DFT code", "energy_above_hull_meV_per_atom": 11, "magnetic_order": "none"}, "run_times": {"this_property": ["Our DFT code, r²SCAN+rVV10 single point with Bader charges (12 atoms, 81 k-points): 40 s on 4 vCPUs (Intel Xeon)."]}}